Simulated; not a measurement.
{"series": "on α-cristobalite SiO₂(101) with 4.9 single silanols per nm²: first GeCl₄ binds at O–H and loses Cl as HCl; then H₂O replaces the grafted group's Cl with OH, releasing HCl (three times); and in this step HfL₄ binds at the grafted group's O–H and loses L as HL", "what_changes": "the ligand L", "about": "These values are gathered from the members' own records, and the series may have further members that aren't given here. A pair of members is compared in the methods that have both. The methods disagree on it if two put it in opposite orders, each by more than any stated margin, and it's otherwise too close to tell if one is within that margin. Signs are counted likewise. A percentage is null where the mean size is within the margin. Agreement between methods doesn't show that they're right.", "quantities": [{"quantity": "the barrier from the lowest earlier minimum on the surface to the saddle, in eV", "methods_and_checks": ["Plane-wave PAW DFT on slabs in the DFT code, with no zero-point terms. A learned potential proposed the structures, r²SCAN+rVV10 converged them, and any other method is a single point on those. This sort of step missed our check against measurements. Against 4 measured apparent activation energies, of silanes with silica's OH and of water with Al–CH₃, with zero-point terms added, r²SCAN+rVV10 was off by 0.27 eV on average (31% of their mean size), and too low in 2. On the same structures the error was 0.26 eV (30%) in HSE06-D3(BJ), 0.28 eV (33%) in rev-vdW-DF2, 0.48 eV (56%) in RPBE. Of 5 differences over 0.3 eV between those cases, r²SCAN+rVV10 had the right sign in 3, and was off by 0.45 eV (55%) on average. One reference was measured in supercritical CO₂, and one is our slope through two measured rates. No barrier of a metal precursor, or on a nitride, was checked. As a rough test of energies, one molecule's ligand exchanges in r²SCAN+rVV10 released this share of a whole cycle's measured heat, which includes the film's condensation: 72% for Al₂O₃. RPBE has no dispersion term, so can put a state that dispersion binds, as it does a large adsorbed molecule, far too high. The methods' agreement is therefore also counted without it."], "members": [{"member": "Cl", "r²SCAN+rVV10": 0.92, "HSE06-D3(BJ)": 0.95, "rev-vdW-DF2": 0.83, "RPBE": 0.85, "ωB97M-V": 1.0}, {"member": "NMe₂", "note": "Its own record lists a doubt.", "r²SCAN+rVV10": 0.26, "HSE06-D3(BJ)": 0.31, "rev-vdW-DF2": 0.26, "RPBE": 0.37, "ωB97M-V": 0.3}], "agreement": {"margin": 0.03, "all methods but RPBE": {"on_each_member's_sign": {"agree": 2, "disagree": 0}, "on_each_pair's_order": {"agree": 1, "disagree": 0}}, "all methods": {"on_each_member's_sign": {"agree": 2, "disagree": 0}, "on_each_pair's_order": {"agree": 1, "disagree": 0}}, "HSE06-D3(BJ) against r²SCAN+rVV10": {"on_each_member's_sign": {"agree": 2, "disagree": 0}, "on_each_pair's_order": {"agree": 1, "disagree": 0}, "mean_difference": 0.04, "mean_absolute_difference_as_percent_of_the_mean_size": 6.8, "mean_absolute_difference_in_changes_between_members_as_percent_of_their_mean_size": 3.0}, "rev-vdW-DF2 against r²SCAN+rVV10": {"on_each_member's_sign": {"agree": 2, "disagree": 0}, "on_each_pair's_order": {"agree": 1, "disagree": 0}, "mean_difference": -0.045, "mean_absolute_difference_as_percent_of_the_mean_size": 7.6, "mean_absolute_difference_in_changes_between_members_as_percent_of_their_mean_size": 13.6}, "ωB97M-V against r²SCAN+rVV10": {"on_each_member's_sign": {"agree": 2, "disagree": 0}, "on_each_pair's_order": {"agree": 1, "disagree": 0}, "mean_difference": 0.06, "mean_absolute_difference_as_percent_of_the_mean_size": 10.2, "mean_absolute_difference_in_changes_between_members_as_percent_of_their_mean_size": 6.1}, "RPBE against r²SCAN+rVV10": {"on_each_member's_sign": {"agree": 2, "disagree": 0}, "on_each_pair's_order": {"agree": 1, "disagree": 0}, "mean_difference": 0.02, "mean_absolute_difference_as_percent_of_the_mean_size": 15.3, "mean_absolute_difference_in_changes_between_members_as_percent_of_their_mean_size": 27.3}}}, {"quantity": "the largest rise on the whole way from the reactants to the products, any desorption included, in eV", "methods_and_checks": ["Plane-wave PAW DFT on slabs in the DFT code, with no zero-point terms. A learned potential proposed the structures, r²SCAN+rVV10 converged them, and any other method is a single point on those. This sort of step missed our check against measurements. Against 4 measured apparent activation energies, of silanes with silica's OH and of water with Al–CH₃, with zero-point terms added, r²SCAN+rVV10 was off by 0.27 eV on average (31% of their mean size), and too low in 2. On the same structures the error was 0.26 eV (30%) in HSE06-D3(BJ), 0.28 eV (33%) in rev-vdW-DF2, 0.48 eV (56%) in RPBE. Of 5 differences over 0.3 eV between those cases, r²SCAN+rVV10 had the right sign in 3, and was off by 0.45 eV (55%) on average. One reference was measured in supercritical CO₂, and one is our slope through two measured rates. No barrier of a metal precursor, or on a nitride, was checked. As a rough test of energies, one molecule's ligand exchanges in r²SCAN+rVV10 released this share of a whole cycle's measured heat, which includes the film's condensation: 72% for Al₂O₃. RPBE has no dispersion term, so can put a state that dispersion binds, as it does a large adsorbed molecule, far too high. The methods' agreement is therefore also counted without it."], "members": [{"member": "Cl", "r²SCAN+rVV10": 1.21, "HSE06-D3(BJ)": 1.15, "rev-vdW-DF2": 1.01, "RPBE": 0.85, "ωB97M-V": 1.19}, {"member": "NMe₂", "note": "Its own record lists a doubt.", "r²SCAN+rVV10": 0.26, "HSE06-D3(BJ)": 0.31, "rev-vdW-DF2": 0.26, "RPBE": 0.59, "ωB97M-V": 0.3}], "agreement": {"margin": 0.03, "all methods but RPBE": {"on_each_member's_sign": {"agree": 2, "disagree": 0}, "on_each_pair's_order": {"agree": 1, "disagree": 0}}, "all methods": {"on_each_member's_sign": {"agree": 2, "disagree": 0}, "on_each_pair's_order": {"agree": 1, "disagree": 0}}, "HSE06-D3(BJ) against r²SCAN+rVV10": {"on_each_member's_sign": {"agree": 2, "disagree": 0}, "on_each_pair's_order": {"agree": 1, "disagree": 0}, "mean_difference": -0.005, "mean_absolute_difference_as_percent_of_the_mean_size": 7.5, "mean_absolute_difference_in_changes_between_members_as_percent_of_their_mean_size": 11.6}, "rev-vdW-DF2 against r²SCAN+rVV10": {"on_each_member's_sign": {"agree": 2, "disagree": 0}, "on_each_pair's_order": {"agree": 1, "disagree": 0}, "mean_difference": -0.1, "mean_absolute_difference_as_percent_of_the_mean_size": 13.6, "mean_absolute_difference_in_changes_between_members_as_percent_of_their_mean_size": 21.1}, "ωB97M-V against r²SCAN+rVV10": {"on_each_member's_sign": {"agree": 2, "disagree": 0}, "on_each_pair's_order": {"agree": 1, "disagree": 0}, "mean_difference": 0.01, "mean_absolute_difference_as_percent_of_the_mean_size": 4.1, "mean_absolute_difference_in_changes_between_members_as_percent_of_their_mean_size": 6.3}, "RPBE against r²SCAN+rVV10": {"on_each_member's_sign": {"agree": 2, "disagree": 0}, "on_each_pair's_order": {"agree": 1, "disagree": 0}, "mean_difference": -0.015, "mean_absolute_difference_as_percent_of_the_mean_size": 46.9, "mean_absolute_difference_in_changes_between_members_as_percent_of_their_mean_size": 72.6}}}, {"quantity": "the saddle's energy from the gas, in eV", "methods_and_checks": ["Plane-wave PAW DFT on slabs in the DFT code, with no zero-point terms. A learned potential proposed the structures, r²SCAN+rVV10 converged them, and any other method is a single point on those. This sort of step missed our check against measurements. Against 4 measured apparent activation energies, of silanes with silica's OH and of water with Al–CH₃, with zero-point terms added, r²SCAN+rVV10 was off by 0.27 eV on average (31% of their mean size), and too low in 2. On the same structures the error was 0.26 eV (30%) in HSE06-D3(BJ), 0.28 eV (33%) in rev-vdW-DF2, 0.48 eV (56%) in RPBE. Of 5 differences over 0.3 eV between those cases, r²SCAN+rVV10 had the right sign in 3, and was off by 0.45 eV (55%) on average. One reference was measured in supercritical CO₂, and one is our slope through two measured rates. No barrier of a metal precursor, or on a nitride, was checked. As a rough test of energies, one molecule's ligand exchanges in r²SCAN+rVV10 released this share of a whole cycle's measured heat, which includes the film's condensation: 72% for Al₂O₃. RPBE has no dispersion term, so can put a state that dispersion binds, as it does a large adsorbed molecule, far too high. The methods' agreement is therefore also counted without it."], "members": [{"member": "Cl", "r²SCAN+rVV10": -0.57, "HSE06-D3(BJ)": -0.54, "rev-vdW-DF2": -0.35, "RPBE": 0.7, "ωB97M-V": -0.61}, {"member": "NMe₂", "note": "Its own record lists a doubt.", "r²SCAN+rVV10": -1.29, "HSE06-D3(BJ)": -1.11, "rev-vdW-DF2": -1.11, "RPBE": 0.59, "ωB97M-V": -1.11}], "agreement": {"margin": 0.03, "all methods but RPBE": {"on_each_member's_sign": {"agree": 2, "disagree": 0}, "on_each_pair's_order": {"agree": 1, "disagree": 0}}, "all methods": {"on_each_member's_sign": {"agree": 0, "disagree": 2}, "on_each_pair's_order": {"agree": 1, "disagree": 0}}, "HSE06-D3(BJ) against r²SCAN+rVV10": {"on_each_member's_sign": {"agree": 2, "disagree": 0}, "on_each_pair's_order": {"agree": 1, "disagree": 0}, "mean_difference": 0.105, "mean_absolute_difference_as_percent_of_the_mean_size": 11.3, "mean_absolute_difference_in_changes_between_members_as_percent_of_their_mean_size": 20.8}, "rev-vdW-DF2 against r²SCAN+rVV10": {"on_each_member's_sign": {"agree": 2, "disagree": 0}, "on_each_pair's_order": {"agree": 1, "disagree": 0}, "mean_difference": 0.2, "mean_absolute_difference_as_percent_of_the_mean_size": 21.5, "mean_absolute_difference_in_changes_between_members_as_percent_of_their_mean_size": 5.6}, "ωB97M-V against r²SCAN+rVV10": {"on_each_member's_sign": {"agree": 2, "disagree": 0}, "on_each_pair's_order": {"agree": 1, "disagree": 0}, "mean_difference": 0.07, "mean_absolute_difference_as_percent_of_the_mean_size": 11.8, "mean_absolute_difference_in_changes_between_members_as_percent_of_their_mean_size": 30.6}, "RPBE against r²SCAN+rVV10": {"on_each_member's_sign": {"agree": 0, "disagree": 2}, "on_each_pair's_order": {"agree": 1, "disagree": 0}, "mean_difference": 1.57, "mean_absolute_difference_as_percent_of_the_mean_size": 169.4, "mean_absolute_difference_in_changes_between_members_as_percent_of_their_mean_size": 84.7}}}, {"quantity": "the adsorption energy, in eV", "methods_and_checks": ["Plane-wave PAW DFT on slabs in the DFT code, with no zero-point terms. A learned potential proposed the structures, r²SCAN+rVV10 converged them, and any other method is a single point on those. This sort of step missed our check against measurements. Against 4 measured apparent activation energies, of silanes with silica's OH and of water with Al–CH₃, with zero-point terms added, r²SCAN+rVV10 was off by 0.27 eV on average (31% of their mean size), and too low in 2. On the same structures the error was 0.26 eV (30%) in HSE06-D3(BJ), 0.28 eV (33%) in rev-vdW-DF2, 0.48 eV (56%) in RPBE. Of 5 differences over 0.3 eV between those cases, r²SCAN+rVV10 had the right sign in 3, and was off by 0.45 eV (55%) on average. One reference was measured in supercritical CO₂, and one is our slope through two measured rates. No barrier of a metal precursor, or on a nitride, was checked. As a rough test of energies, one molecule's ligand exchanges in r²SCAN+rVV10 released this share of a whole cycle's measured heat, which includes the film's condensation: 72% for Al₂O₃. RPBE has no dispersion term, so can put a state that dispersion binds, as it does a large adsorbed molecule, far too high. The methods' agreement is therefore also counted without it."], "members": [{"member": "Cl", "r²SCAN+rVV10": -1.49, "HSE06-D3(BJ)": -1.5, "rev-vdW-DF2": -1.18, "RPBE": -0.16, "ωB97M-V": -1.61}, {"member": "NMe₂", "note": "Its own record lists a doubt.", "r²SCAN+rVV10": -1.55, "HSE06-D3(BJ)": -1.42, "rev-vdW-DF2": -1.37, "RPBE": 0.22, "ωB97M-V": -1.41}], "agreement": {"margin": 0.03, "all methods but RPBE": {"on_each_member's_sign": {"agree": 2, "disagree": 0}, "on_each_pair's_order": {"agree": 0, "disagree": 1}}, "all methods": {"on_each_member's_sign": {"agree": 1, "disagree": 1}, "on_each_pair's_order": {"agree": 0, "disagree": 1}}, "HSE06-D3(BJ) against r²SCAN+rVV10": {"on_each_member's_sign": {"agree": 2, "disagree": 0}, "on_each_pair's_order": {"agree": 0, "disagree": 1}, "mean_difference": 0.06, "mean_absolute_difference_as_percent_of_the_mean_size": 4.6, "mean_absolute_difference_in_changes_between_members_as_percent_of_their_mean_size": 233.3}, "rev-vdW-DF2 against r²SCAN+rVV10": {"on_each_member's_sign": {"agree": 2, "disagree": 0}, "on_each_pair's_order": {"agree": 1, "disagree": 0}, "mean_difference": 0.245, "mean_absolute_difference_as_percent_of_the_mean_size": 16.1, "mean_absolute_difference_in_changes_between_members_as_percent_of_their_mean_size": 216.7}, "ωB97M-V against r²SCAN+rVV10": {"on_each_member's_sign": {"agree": 2, "disagree": 0}, "on_each_pair's_order": {"agree": 0, "disagree": 1}, "mean_difference": 0.01, "mean_absolute_difference_as_percent_of_the_mean_size": 8.6, "mean_absolute_difference_in_changes_between_members_as_percent_of_their_mean_size": 433.3}, "RPBE against r²SCAN+rVV10": {"on_each_member's_sign": {"agree": 1, "disagree": 1}, "on_each_pair's_order": {"agree": 0, "disagree": 1}, "mean_difference": 1.55, "mean_absolute_difference_as_percent_of_the_mean_size": 102.0, "mean_absolute_difference_in_changes_between_members_as_percent_of_their_mean_size": 733.3}}}, {"quantity": "the reaction energy, in eV", "methods_and_checks": ["Plane-wave PAW DFT on slabs in the DFT code, with no zero-point terms. A learned potential proposed the structures, r²SCAN+rVV10 converged them, and any other method is a single point on those. This sort of step missed our check against measurements. Against 4 measured apparent activation energies, of silanes with silica's OH and of water with Al–CH₃, with zero-point terms added, r²SCAN+rVV10 was off by 0.27 eV on average (31% of their mean size), and too low in 2. On the same structures the error was 0.26 eV (30%) in HSE06-D3(BJ), 0.28 eV (33%) in rev-vdW-DF2, 0.48 eV (56%) in RPBE. Of 5 differences over 0.3 eV between those cases, r²SCAN+rVV10 had the right sign in 3, and was off by 0.45 eV (55%) on average. One reference was measured in supercritical CO₂, and one is our slope through two measured rates. No barrier of a metal precursor, or on a nitride, was checked. As a rough test of energies, one molecule's ligand exchanges in r²SCAN+rVV10 released this share of a whole cycle's measured heat, which includes the film's condensation: 72% for Al₂O₃. RPBE has no dispersion term, so can put a state that dispersion binds, as it does a large adsorbed molecule, far too high. The methods' agreement is therefore also counted without it."], "members": [{"member": "Cl", "note": "In RPBE another of its products lies lower.", "r²SCAN+rVV10": -0.59, "HSE06-D3(BJ)": -0.61, "rev-vdW-DF2": -0.44, "RPBE": 0.42, "ωB97M-V": -0.66}, {"member": "NMe₂", "note": "Its own record lists a doubt.", "r²SCAN+rVV10": -1.51, "HSE06-D3(BJ)": -1.49, "rev-vdW-DF2": -1.29, "RPBE": -0.29, "ωB97M-V": -1.53}], "agreement": {"margin": 0.03, "all methods but RPBE": {"on_each_member's_sign": {"agree": 2, "disagree": 0}, "on_each_pair's_order": {"agree": 1, "disagree": 0}}, "all methods": {"on_each_member's_sign": {"agree": 1, "disagree": 1}, "on_each_pair's_order": {"agree": 1, "disagree": 0}}, "HSE06-D3(BJ) against r²SCAN+rVV10": {"on_each_member's_sign": {"agree": 2, "disagree": 0}, "on_each_pair's_order": {"agree": 1, "disagree": 0}, "mean_difference": 0.0, "mean_absolute_difference_as_percent_of_the_mean_size": 1.9, "mean_absolute_difference_in_changes_between_members_as_percent_of_their_mean_size": 4.3}, "rev-vdW-DF2 against r²SCAN+rVV10": {"on_each_member's_sign": {"agree": 2, "disagree": 0}, "on_each_pair's_order": {"agree": 1, "disagree": 0}, "mean_difference": 0.185, "mean_absolute_difference_as_percent_of_the_mean_size": 17.6, "mean_absolute_difference_in_changes_between_members_as_percent_of_their_mean_size": 7.6}, "ωB97M-V against r²SCAN+rVV10": {"on_each_member's_sign": {"agree": 2, "disagree": 0}, "on_each_pair's_order": {"agree": 1, "disagree": 0}, "mean_difference": -0.045, "mean_absolute_difference_as_percent_of_the_mean_size": 4.3, "mean_absolute_difference_in_changes_between_members_as_percent_of_their_mean_size": 5.4}, "RPBE against r²SCAN+rVV10": {"on_each_member's_sign": {"agree": 1, "disagree": 1}, "on_each_pair's_order": {"agree": 1, "disagree": 0}, "mean_difference": 1.11, "mean_absolute_difference_as_percent_of_the_mean_size": 106.2, "mean_absolute_difference_in_changes_between_members_as_percent_of_their_mean_size": 22.8}}}]}